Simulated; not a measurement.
{"film": "amorphous In–Zn oxide (In:Zn = 1:1)", "defect": "one H in an oxygen vacancy", "method": "Plane-wave PAW DFT in VASP 6.6.1, with the potentials In_d, Ga_d_GW, Zn, O and H, at 450 eV, in a periodic amorphous cell of about 72 metal atoms, made self-consistent at the one k-point (¼, ¼, ¼). Each run begins with a rough one in PBEsol, which in a charged cell gives a BRMIX warning, as it starts from neutral atoms. Every run is a single point at a structure that r²SCAN relaxed in our DFT code, in a cell that a learned potential had quenched. A defect's structure is a minimum from a search about one site. It needn't be the lowest there, nor its charge the stable one. The cell has one defect for about 100 O, and a uniform background cancels any charge. Its O are matched to the perfect film's by the least movement, which also names any vacant site, and a distance from the defect is from the nearest of that site and its H. r²SCAN and LAK are meta-GGAs, and HSE06 is a screened hybrid. A quadrupole coupling, as NMR sees it, is C_Q = eQV_zz/h, where V_zz is the largest principal value in size of the electric field gradient at the nucleus, with the atoms at rest and no spin. η is that tensor's asymmetry, from 0 to 1, and near 1 the sign of C_Q means little. Q is 2.85783 for ²H, −25.58 for ¹⁷O, 772 for ¹¹⁵In, 107 for ⁷¹Ga and 122 for ⁶⁷Zn, in mb (Pyykkö, Mol. Phys. 116, 1328, 2018), the last good to 8%. The cores are frozen, so their polarisation is left out. The atoms described are any H, any hydroxyl's O, the nearest metal to any H on metal and, where electrons are trapped, the nearby metal or pair of metals whose spheres gain most s electrons in r²SCAN. Beside an H, those must also match the metals that hold the electrons in our DFT code. If that leaves no O or no metal, the most changed one is added, which is that within 4 Å whose 1s level the defect moves most, up or down. In, Ga and Zn count as bonded to O within 2.65, 2.35 and 2.5 Å, and to H within 2.45, 2.2 and 2.25, and H to O within 1.3.", "film's_making": "The film is modelled by 7 cubic, periodic and stoichiometric cells of 162 atoms, with no surface and no hydrogen of their own. A learned potential cooled each from a melt, at 10 K/ps from 1,900 to 700 K, at no pressure. 5 more of this film's cells were dropped for beginning to crystallise. r²SCAN relaxed the cells to zero pressure, though a cube keeps a shear stress of about 1 GPa, and aged them: it put a vacancy (neutral, and +2) or a proton at each O, or a hydride beside each metal atom, relaxed, undid that and relaxed again, and kept any form that was over 0.04 eV lower with no O–O or metal–metal bond. A wider search can still find lower ones. A sputtered or ALD film isn't made so, and its structure may differ.", "known_errors": "Against PySCF's r²SCAN with all electrons in 11 small molecules, the gradients at In, Ga and Zn were on average 10 to 12% too small with the usual potentials, and 2 to 4% with semicore ones, which free the next s and p shells. With either they were about 4% too small at O, and 3% too large at H. In four cells of amorphous InGaZnO₄, semicore potentials raised In's by 10%, Ga's by 9% and Zn's by 4%. No value here is corrected for that. In five defects' cells with the usual potentials, a cutoff of 600 eV or four k-points moved an element's in r²SCAN by under 1% on average. No larger cell was tried, and no second code has repeated a film.", "lab_check": "Against seven measured couplings of Zn, Ga and O in crystalline oxides and hydroxides, r²SCAN's median miss was 20%, which misses our bar of 15%, LAK's 20% and HSE06's 18%. r²SCAN's were 20 to 26% too small at three Ga, 43% at the one Zn, and up to 17% too large at three O. With semicore potentials, which we tried afterwards, its median miss was 18%. We found none at In or H, or in a film.", "series": "Quadrupole couplings: single H atoms in oxygen vacancies in amorphous In–Zn oxide (In:Zn = 1:1)", "cell": {"name": "cell 3, site 139", "atoms_with_no_defect": "In36 Zn36 O90", "side_Å": 12.68, "film's_density_g/cm³": 6.32}, "charge": "+1", "hydrogen_is": "H on metal", "metals_about_the_vacant_site_in_the_perfect_film": "In3Zn", "atoms_within_4_Å_of_the_defect_or_described_below,_by_their_numbers_in_this_cell,_xyz_in_Å": "the vacant site: 0.28 -0.02 0.02; H 161: 0.00 0.00 0.00; Zn 37: -1.36 0.82 0.68; In 35: 0.01 0.92 -1.94; In 7: 0.27 -2.15 -0.53; O 150: 2.03 1.34 -1.28; O 111: 0.31 -1.12 -2.40; O 136: -1.96 1.44 -1.19; In 2: 3.02 0.06 0.01; O 97: 0.34 -2.47 1.53; O 78: 2.45 -1.95 -0.34; O 95: -2.53 -0.54 1.42; O 134: -1.03 1.58 2.42; O 145: 2.15 1.98 1.44; Zn 45: -1.19 -1.60 2.48; O 73: -1.86 -2.61 -0.90; Zn 39: 0.81 1.85 2.88; In 0: 1.43 3.24 -0.08; O 129: -0.56 3.47 0.45; Zn 61: -3.23 -1.52 -0.08; O 109: 3.39 -0.42 2.01; Zn 71: -1.47 -2.09 -2.75; O 88: 0.36 3.10 -2.18; In 30: 2.72 -2.59 1.73", "nuclei": [{"nucleus": "²H of atom 161", "is": "an H on metal", "neighbours_(and_how_many_O_each_metal_has)": "Zn at 1.73 Å (3 O), In at 2.14 Å (5 O), In at 2.23 Å (5 O); nearest O at 2.67 and 2.71 Å", "C_Q_MHz": {"r²SCAN": 0.033, "LAK": 0.034, "HSE06": 0.035}, "η": {"r²SCAN": 0.59, "LAK": 0.62, "HSE06": 0.58}}, {"nucleus": "¹⁷O of atom 111", "is": "the most changed O within 4 Å", "neighbours_(and_how_many_O_each_metal_has)": "Zn at 2.06 Å (4 O), In at 2.11 Å (5 O), In at 2.13 Å (5 O), In at 2.15 Å (6 O)", "from_the_defect_Å": 2.65, "in_the_perfect_film": "Zn at 2.02 Å (4 O), In at 2.11 Å (6 O), In at 2.14 Å (6 O), In at 2.19 Å (6 O)", "moved_from_there_Å": 0.11, "in_the_perfect_film_in_r²SCAN": {"C_Q_MHz": -3.02, "η": 0.8}, "C_Q_MHz": {"r²SCAN": 2.65, "LAK": 2.47, "HSE06": 2.83}, "η": {"r²SCAN": 0.95, "LAK": 0.99, "HSE06": 0.93}}, {"nucleus": "⁶⁷Zn of atom 37", "is": "the nearest metal to an H on metal", "neighbours": "O at 1.92, 1.95 and 2.06 Å; H at 1.73 Å; nearest metal Zn at 2.83 Å", "from_the_defect_Å": 1.73, "in_the_perfect_film": "O at 1.93, 1.96, 1.97 and 2.07 Å; nearest metal Zn at 2.82 Å", "moved_from_there_Å": 0.04, "in_the_perfect_film_in_r²SCAN": {"C_Q_MHz": 15.4, "η": 0.86}, "C_Q_MHz": {"r²SCAN": 19.3, "LAK": 19.5, "HSE06": 19.8}, "η": {"r²SCAN": 0.72, "LAK": 0.74, "HSE06": 0.75}}], "other_atoms_within_4_Å": {"columns": "the atom (and its neighbours), its distance from the defect in Å, C_Q in MHz in the perfect film in r²SCAN, the same here in r²SCAN, LAK and HSE06, and η here in r²SCAN", "rows": ["In 35 (5 O and 1 H, was 6 O) 2.14 155 -97 -96 -102 0.85", "In 7 (5 O and 1 H, was 6 O) 2.20 -121 -178 -177 -188 0.28", "O 150 (In4) 2.57 1.77 2.68 2.49 2.80 0.52", "O 136 (In3Zn) 2.70 1.24 -1.42 1.35 -1.56 0.97", "In 2 (5 O) 2.74 -285 -265 -263 -280 0.49", "O 97 (In2Zn2) 2.87 1.70 1.10 -1.11 1.16 0.99", "O 78 (In3Zn) 2.92 -2.97 -2.63 -2.49 -2.69 0.36", "O 95 (InZn3) 2.95 -1.49 -1.45 -1.37 -1.58 0.45", "O 134 (Zn4) 3.07 2.59 2.76 2.67 2.82 0.16", "O 145 (In3Zn) 3.09 3.10 3.57 3.29 3.76 0.63", "Zn 45 (4 O) 3.18 -17.1 -16.8 -16.9 -17.5 0.51", "O 73 (In2Zn2) 3.33 -1.75 -1.74 -1.61 -1.97 0.51", "Zn 39 (4 O) 3.46 11.1 10.8 11.1 11.2 0.69", "In 0 (5 O) 3.46 184 228 227 242 0.17", "O 129 (In2Zn) 3.55 -3.65 3.65 -3.39 3.88 0.98", "Zn 61 (4 O) 3.57 29.0 28.9 29.4 29.2 0.22", "O 109 (In4) 3.71 5.70 6.19 5.76 6.53 0.46", "Zn 71 (4 O) 3.75 15.9 21.0 21.3 21.6 0.69", "O 88 (In4) 3.81 -1.95 -1.62 -1.48 -1.74 0.19", "In 30 (6 O) 3.93 -161 -174 -173 -184 0.20"]}, "run_times": ["r²SCAN ground state, with core levels and field gradients, in VASP, 2 runs (162 atoms): 647 to 653 s each on 16 vCPUs (AMD EPYC, Intel Xeon).", "LAK ground state, with core levels and field gradients, in VASP (162 atoms): 728 s on 16 vCPUs (Intel Xeon).", "HSE06 ground state, with core levels and field gradients, in VASP (162 atoms): 2,786 s on 16 vCPUs (Intel Xeon)."]}